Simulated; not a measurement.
{"material": "amorphous Sn₇₃Zr₂₇ oxide", "nominal_atomic_percent": {"O": 66.67, "Sn": 24.33, "Zr": 9.0}, "how_its_cells_were_made": "The learned potential PET-MAD-S 1.6 cooled 6 melts of about 100 atoms (starting temperature 3600 to 4200 K) at 82 to 240 K/ps, with its pressure corrected to DFT's, to 45% of their starting temperature, and then to 300 K in a few ps. VASP, in r²SCAN+rVV10 without spin, then relaxed each glass's atoms and volume at 0 K. Springs kept the hot anions from pairing. So fast a quench leaves more disorder than a real glass has, and the composition may really crystallise or unmix.", "cell": "Number 6 of 6. One cell's values scatter about the glass's.", "atoms_in_the_cell": {"O": 66, "Sn": 24, "Zr": 9}, "structure": {"method": "A learned potential's quench, last relaxed in r²SCAN+rVV10 by our DFT code.", "cubic_cell_side_angstrom": 10.661, "positions_angstrom": {"O": [[2.86, 3.08, 2.72], [3.96, 10.47, 6.5], [0.4, 8.93, 6.94], [6.99, 1.98, 0.86], [5.79, 7.11, 10.23], [7.83, 7.09, 6.64], [7.88, 5.35, 3.42], [5.25, 4.53, 6.07], [4.73, 3.36, 0.82], [9.62, 5.68, 1.14], [7.82, 8.94, 0.99], [6.26, 9.02, 7.67], [4.94, 0.39, 1.54], [8.11, 7.68, 4.22], [0.02, 2.77, 5.12], [2.77, 1.45, 4.91], [2.17, 6.07, 7.13], [3.18, 3.06, 7.31], [3.77, 5.02, 8.89], [2.44, 6.98, 10.06], [4.25, 9.42, 10.27], [6.02, 0.39, 9.12], [0.5, 10.51, 4.64], [3.6, 1.18, 9.58], [8.37, 4.55, 5.84], [2.19, 8.94, 1.16], [5.1, 7.05, 5.36], [2.51, 8.28, 5.53], [8.13, 3.08, 2.62], [4.14, 5.8, 1.06], [5.32, 4.91, 3.36], [10.45, 2.42, 2.64], [5.77, 3.16, 9.06], [5.01, 8.17, 2.31], [5.55, 9.94, 4.11], [10.4, 6.47, 6.45], [1.62, 4.97, 1.5], [5.5, 2.11, 3.65], [8.39, 1.94, 4.89], [0.99, 1.17, 6.96], [2.77, 6.88, 3.43], [7.0, 4.73, 0.59], [8.47, 8.91, 8.89], [10.16, 10.44, 1.79], [8.57, 6.06, 9.04], [2.88, 9.91, 3.52], [10.53, 5.38, 3.87], [0.49, 0.16, 10.03], [8.47, 10.07, 5.98], [8.94, 3.51, 8.7], [2.4, 4.69, 4.83], [0.06, 7.96, 4.19], [10.52, 7.9, 1.67], [6.04, 5.76, 8.12], [0.39, 5.28, 9.45], [3.82, 7.82, 7.97], [0.14, 7.98, 9.71], [2.14, 1.01, 1.55], [1.47, 2.77, 9.91], [8.74, 0.58, 10.04], [9.15, 1.26, 7.58], [2.33, 9.76, 8.51], [0.58, 3.79, 7.34], [9.85, 2.84, 0.28], [6.28, 1.34, 6.6], [7.7, 0.24, 2.97]], "Sn": [[4.47, 9.76, 8.26], [0.74, 6.49, 0.39], [2.01, 10.26, 6.14], [9.37, 8.23, 5.86], [9.34, 6.74, 2.91], [9.49, 5.02, 7.47], [8.79, 4.54, 10.41], [5.34, 5.03, 10.14], [9.91, 0.98, 5.75], [4.08, 8.4, 4.2], [4.31, 6.11, 7.11], [5.3, 1.65, 10.5], [9.3, 3.74, 4.09], [1.85, 2.94, 5.81], [5.19, 2.89, 7.2], [1.98, 4.28, 8.7], [4.0, 7.72, 0.55], [6.25, 3.54, 2.22], [3.36, 5.04, 2.8], [7.09, 7.41, 8.6], [1.67, 7.86, 8.29], [6.35, 9.68, 2.1], [2.43, 10.52, 10.5], [6.74, 0.84, 4.68]], "Zr": [[10.36, 1.8, 9.1], [7.67, 10.62, 8.15], [0.92, 9.45, 2.82], [6.9, 5.94, 5.08], [1.22, 2.91, 1.37], [3.64, 1.18, 3.09], [1.39, 6.45, 5.11], [8.85, 1.43, 1.58], [9.58, 9.35, 10.64]]}}, "density": {"method": "The volume that VASP's r²SCAN+rVV10 gave after the learned potential's quench.", "known_error": "It was 4% from the measured density (root mean square) in 45 oxide glasses and dense films.", "g_per_cm3": 6.48}, "thermal_conductivity": {"method": "Calculated by the harmonic theory of Allen and Feldman, in r²SCAN+rVV10 without spin, by our plane-wave PAW DFT code. That relaxed the cell's atoms again at its volume, to 0.003 eV/Å, and found its force constants by perturbation theory, at 500 eV and Γ. They were interpolated to 4×4×4 wavevectors, with the long-ranged forces of the Born charges. A mode's diffusivity sums its couplings to the others by the heat flux, and we gave that sum's delta function a Gaussian's standard deviation of 1.2 meV, which is four spacings of the lower half of the modes. The modes have Bose–Einstein statistics, and the structure is frozen at every temperature. Anharmonicity, the long free paths of sound waves, any electrons' heat and a film's interfaces are left out.", "known_error": "It usually reads low, and it failed its check on films. For about 55 bulk oxide glasses at room temperature, it gave a median 0.8 of the measured value, and 0.65 to 1.1 for eight in ten. About a quarter of those were measured as diffusivities, which we multiplied by our own heat capacities. For 19 oxide and nitride films the median was 0.8 too, but that range was 0.5 to 1.6, and it predicted the changes between one laboratory's films no better than assuming none. In–Zn and In–Ga–Zn oxides read 0.45 to 0.75, and no oxide of Hf or Zr could be checked. Other temperatures are nearly unchecked, and the cold values can be much lower still, as Si₃N₄'s was at 100 K.", "at_300_k_w_per_m_k": 0.936, "along_x_y_and_z_at_300_k_w_per_m_k": [0.952, 0.952, 0.903], "by_temperature_w_per_m_k": {"100 K": 0.462, "150 K": 0.646, "200 K": 0.778, "250 K": 0.871, "300 K": 0.936, "400 K": 1.01, "500 K": 1.06, "600 K": 1.08}}, "dielectric_response": {"method": "Perturbation theory in r²SCAN+rVV10 by our DFT code, on a shifted 2×2×2 mesh, with the ions' part from the harmonic modes at Γ. One soft mode can dominate that part in a cell.", "known_error": "These weren't themselves checked against measurements. In 356 oxide cells both constants were a median 2% above those of a method in VASP, whose static constant erred by about 25% against measured oxides. That one was 1.6 to 1.8 times too high for five of nine films with much La or Zr, and only 0.4 to 0.6 of the four highest measured constants, those of Nb₂O₅, SrTa₂O₆, LaLuO₃ and a bismuth borate.", "electronic_dielectric_constant": 4.53, "static_dielectric_constant": 19.4, "mean_born_charges_e": {"O": -2.23, "Sn": 4.24, "Zr": 5.07}}, "notes_on_the_results": {"remarks": ["2 of the 6 melts showed Bragg peaks at first, and ended amorphous only when cooled again, faster."]}, "run_times": ["r²SCAN+rVV10 relaxation, perturbation theory with a field and Allen–Feldman sums in our DFT code (99 atoms): 592 s on 16 vCPUs (AMD EPYC)."]}